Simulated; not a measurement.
{"series": "Exchange of hydroxide, oxide or water for C₉H₇NO, to give M(VI) with 1 × 8-hydroxyquinolinate, at a net charge of 0", "what_changes": "the element M", "about": "These values are gathered from the members' own records, and the series may have further members that aren't given here. A pair of members is compared in the methods that have both. The methods disagree on it if two put it in opposite orders, each by more than any stated margin, and it's otherwise too close to tell if one is within that margin. Signs are counted likewise. A percentage is null where the mean size is within the margin. Agreement between methods doesn't show that they're right.", "quantities": [{"quantity": "log₁₀ K of exchange, with 12 outer waters", "methods_and_checks": ["Single points in def2-TZVPD and SMD water, with any CCSD(T) in a local approximation (DLPNO) and near its basis limit, on B3LYP-D4's structures and vibrations of the lowest forms that a learned potential proposed, at 25 °C. Any CCSD(T) has ωB97M-V's outer waters. All methods share their arrangements, which scatter by about 6 kJ/mol a solute, so small differences between members may be chance. We found too few measured constants of this sort to check it. As a rough guide, this is the check of our binding constants. Against 553 binding constants that were measured, or follow from measured constants, ωB97M-V's values with 12 outer waters were 2.5 powers of ten off on average (50% of their mean size), with a mean error of +1.8."], "members": [{"member": "Mo", "note": "[MoO₂(OH)₂(H₂O)] + C₉H₇NO ⇌ [MoO₂(C₉H₆NO)(OH)(H₂O)] + H₂O.", "ωB97M-V": 9.1, "PBE0-D3(BJ)": 7.1, "r²SCAN-D4": 7.0}, {"member": "W", "note": "[WO₂(OH)₂(H₂O)₂] + C₉H₇NO ⇌ [WO₂(C₉H₆NO)(OH)(H₂O)] + 2 H₂O.", "ωB97M-V": 8.5, "PBE0-D3(BJ)": 9.7, "r²SCAN-D4": 8.3}], "agreement": {"margin": 0.5, "all methods": {"on_each_member's_sign": {"agree": 2, "disagree": 0}, "on_each_pair's_order": {"agree": 0, "disagree": 1}}, "PBE0-D3(BJ) against ωB97M-V": {"on_each_member's_sign": {"agree": 2, "disagree": 0}, "on_each_pair's_order": {"agree": 0, "disagree": 1}, "mean_difference": -0.4, "mean_absolute_difference_as_percent_of_the_mean_size": 18.2, "mean_absolute_difference_in_changes_between_members_as_percent_of_their_mean_size": 533.3}, "r²SCAN-D4 against ωB97M-V": {"on_each_member's_sign": {"agree": 2, "disagree": 0}, "on_each_pair's_order": {"agree": 0, "disagree": 1}, "mean_difference": -1.15, "mean_absolute_difference_as_percent_of_the_mean_size": 13.1, "mean_absolute_difference_in_changes_between_members_as_percent_of_their_mean_size": 316.7}}}, {"quantity": "log₁₀ K of exchange, with no outer waters", "methods_and_checks": ["Single points in def2-TZVPD and SMD water, with any CCSD(T) in a local approximation (DLPNO) and near its basis limit, on B3LYP-D4's structures and vibrations of the lowest forms that a learned potential proposed, at 25 °C. Each species' form was chosen by ωB97M-V, allowing for outer waters, and so needn't be its lowest without them, or in another method. We found too few measured constants of this sort to check it. As a rough guide, this is the check of our binding constants. Against 553 binding constants that were measured, or follow from measured constants, ωB97M-V's values with no outer waters were 9.3 powers of ten off on average (185% of their mean size), with a mean error of +9.3."], "members": [{"member": "Mo", "note": "[MoO₂(OH)₂(H₂O)] + C₉H₇NO ⇌ [MoO₂(C₉H₆NO)(OH)(H₂O)] + H₂O.", "ωB97M-V": 5.5, "PBE0-D3(BJ)": 5.9, "r²SCAN-D4": 6.3, "LC-ωPBE-D3(BJ)": 6.6}, {"member": "W", "note": "[WO₂(OH)₂(H₂O)₂] + C₉H₇NO ⇌ [WO₂(C₉H₆NO)(OH)(H₂O)] + 2 H₂O.", "ωB97M-V": 7.2, "PBE0-D3(BJ)": 8.1, "r²SCAN-D4": 7.1, "LC-ωPBE-D3(BJ)": 8.8}], "agreement": {"margin": 0.5, "all methods": {"on_each_member's_sign": {"agree": 2, "disagree": 0}, "on_each_pair's_order": {"agree": 1, "disagree": 0}}, "PBE0-D3(BJ) against ωB97M-V": {"on_each_member's_sign": {"agree": 2, "disagree": 0}, "on_each_pair's_order": {"agree": 1, "disagree": 0}, "mean_difference": 0.65, "mean_absolute_difference_as_percent_of_the_mean_size": 10.2, "mean_absolute_difference_in_changes_between_members_as_percent_of_their_mean_size": 29.4}, "r²SCAN-D4 against ωB97M-V": {"on_each_member's_sign": {"agree": 2, "disagree": 0}, "on_each_pair's_order": {"agree": 1, "disagree": 0}, "mean_difference": 0.35, "mean_absolute_difference_as_percent_of_the_mean_size": 7.1, "mean_absolute_difference_in_changes_between_members_as_percent_of_their_mean_size": 52.9}, "LC-ωPBE-D3(BJ) against ωB97M-V": {"on_each_member's_sign": {"agree": 2, "disagree": 0}, "on_each_pair's_order": {"agree": 1, "disagree": 0}, "mean_difference": 1.35, "mean_absolute_difference_as_percent_of_the_mean_size": 21.3, "mean_absolute_difference_in_changes_between_members_as_percent_of_their_mean_size": 29.4}}}, {"quantity": "the product's shortest bond from the centre to that ligand, in Å", "methods_and_checks": ["B3LYP-D4 in C-PCM water, with no outer waters. Each species' form was chosen by ωB97M-V, allowing for outer waters, and so needn't be its lowest without them, or in another method."], "members": [{"member": "Mo", "note": "In [MoO₂(C₉H₆NO)(OH)(H₂O)].", "B3LYP-D4": 2.001}, {"member": "W", "note": "In [WO₂(C₉H₆NO)(OH)(H₂O)].", "B3LYP-D4": 2.001}]}]}